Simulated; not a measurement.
{"material": "amorphous SiO₂/largely crystalline HfO₂ with an oxide layer of 50% Dy and 50% Ra, at 3.6×10¹⁴ cations/cm²", "family": "thinner and thicker dipole layers between amorphous silica and largely crystalline hafnia", "design": {"dopant": "Ra", "codopant": "Dy", "share": 50, "cations": 4}, "added_cations_1e14_per_cm2": {"Dy": 1.81, "Ra": 1.81}, "method": "Learned potentials made this structure. NEP89 quenched the two films, and PET-MAD relaxed them, and then, with every mass set to 25 u, melted the middle of the stack at 5000 K, held it at 3200 K for 4.5 ps, cooled it to 1400 K in 9 ps and then to 100 K, and relaxed it. r²SCAN in our DFT code at 500 eV (PAW, Γ point, dipole correction) then relaxed it for up to 12 steps, towards 0.12 eV/Å. Atoms tagged 0 stayed where the potentials put them, and those tagged 2 moved as one body. The undoped stacks' and crystalline oxides' values were calculated beforehand in our DFT code, with the same PAW files. A threshold shift is the vacuum step of a blank, which is the same stack with a layer of HfO₂, less this stack's. The learned potential is poor for open 4f shells, so it melted Y in place of Dy, and only the DFT relaxation tells the two apart. There Dy is trivalent, with its 4f electrons held in the core, so their levels are left out of the gap. The blank's layer has as many cations as this one. What HSE06 adds to the blank is taken from a blank with eight. No cell was tested for whether bonds still join the silica to the hafnia.", "check_against_measurements": "At this dose the method failed its check. With La, Al and Y, mean shifts from the blank were 0.165 V off, where predicting no shift gives 0.166, though the three came out in the measured order. From the stack with no layer, which wasn't the check's zero, they were 0.05 V off. The measured values were interpolated or scaled from other doses, and the other elements and quantities are unchecked at this one. Measured with Dy alone, in other stacks: about −0.25 V from a 1 nm cap, of which an unknown share reached the interface (Van Elshocht et al., Journal of Vacuum Science and Technology B 27, 209, 2009). No measured shift was compared for Ra.", "limits": "There is no silicon channel, gate metal or fixed charge, and the layer was put at the interface by hand. The potentials have no explicit long-range electrostatics. PET-MAD's energies favour large dipoles more than r²SCAN's do, so it probably exaggerates differences between layers. The slab's free faces can set its gap. The melt's height is fixed by an assumed volume for each oxide, which the added thickness mostly repeats.", "note": "This is one small glass. Its step scatters from glass to glass by 0.6 to 1.2 V, depending on the layer, so only the mean of many is a prediction. A state's shares are as our DFT code divides it among the atoms, and another division would give other shares.", "caution": "Some of these results are doubtful; see the notes after them.", "zero_of_the_shifts": "The blank only adds HfO₂ to HfO₂, which should shift nothing, yet its vacuum step lies 0.21 ± 0.05 V from that of the stack with no layer, for an unknown cause. So the zero of these shifts is unsure by about that much, and those from the blank were mostly more negative than the measured ones.", "threshold_shift_of_all_cells_V": {"mean": -0.518, "standard_error": 0.079, "cells": 128, "mean_from_the_stack_with_no_layer": -0.305}, "r2SCAN": {"vacuum_step_hafnia_less_silica_eV": -2.466, "slab_gap_eV": 3.427, "highest_filled_state_shares": {"O": 0.95, "Si": 0.04, "Hf": 0.0, "Dy": 0.01, "Ra": 0.0}, "lowest_empty_state_shares": {"O": 0.39, "Si": 0.01, "Hf": 0.6, "Dy": 0.0, "Ra": 0.0}, "threshold_shift_V": 0.76, "largest_force_left_eV_per_angstrom": 0.108, "dopants": {"Dy": {"effective_coordination_number": 4.53, "oxygen_bond_angstrom": 2.209, "share_of_its_oxygens_on_Si": 0.9, "share_of_its_oxygens_on_Hf": 0.2}, "Ra": {"effective_coordination_number": 5.94, "oxygen_bond_angstrom": 2.757, "share_of_its_oxygens_on_Si": 0.57, "share_of_its_oxygens_on_Hf": 0.57}}, "Si_O_Si_bridges": 42, "oxygens_on_one_Si": 12, "O_O_bonds": 0}, "structure_from_the_learned_potentials": {"cell_angstrom": [10.5, 10.5, 28.0], "elements": "O O O O O Si Si O Si Si Si Si O O O O O O Si O O O Si O Si Si O Si Si O O O O O O Si O O O O Si O O O O Si Si Si O O O Si Si Si O O O O O O O Si O O O Si O O Si Si O O Hf Hf O Hf Hf O Hf O O O O O Hf O O O O Hf O O Hf Hf Hf Hf Hf O Hf O O Hf Hf O O O O O O O O Hf O O Hf O Hf O O O O O Hf O O Hf O O O O O Hf O O O O Hf O Hf O O O Hf O O O Dy O Dy Ra Ra O O", "tags": "111000101010110100111100010011000101110011101011010100111101110001110000212121122211121111122121111122212111222222222221211111122122211121121222111111111", "positions_angstrom": [[7.082, 0.592, 9.532], [1.228, 7.897, 9.638], [7.769, 7.32, 12.058], [3.056, 2.138, 5.22], [9.836, 2.84, 7.513], [6.588, 8.017, 8.47], [9.328, 6.849, 12.09], [6.633, 6.939, 7.265], [2.76, 8.242, 9.24], [5.746, 5.693, 6.777], [6.737, 1.828, 13.5], [9.728, 3.36, 5.958], [9.026, 9.891, 10.656], [6.289, 1.74, 11.964], [7.892, 8.933, 8.315], [2.012, 0.698, 11.683], [4.562, 0.267, 6.387], [6.863, 2.815, 7.453], [6.637, 6.437, 11.282], [2.646, 3.132, 10.727], [10.118, 0.159, 13.093], [6.459, 7.177, 9.842], [1.737, 2.535, 6.054], [1.404, 1.349, 7.13], [3.181, 6.99, 6.633], [0.634, 6.392, 9.848], [0.522, 5.616, 8.462], [4.098, 9.515, 7.254], [9.147, 9.682, 12.275], [6.178, 3.112, 14.394], [2.936, 9.624, 8.406], [5.341, 8.984, 8.143], [10.031, 4.957, 6.084], [0.515, 3.124, 11.724], [1.696, 6.51, 6.232], [1.49, 1.966, 10.89], [3.543, 8.376, 10.639], [3.247, 8.115, 13.25], [3.284, 7.019, 8.268], [5.412, 4.876, 8.139], [6.205, 9.562, 13.621], [0.648, 1.592, 9.586], [6.086, 0.557, 14.315], [1.871, 3.975, 6.822], [8.299, 2.117, 13.667], [6.883, 3.196, 5.858], [1.835, 4.207, 11.699], [7.018, 3.521, 15.766], [3.531, 8.483, 6.131], [3.82, 4.635, 17.409], [0.426, 2.668, 5.098], [4.32, 8.185, 12.015], [5.512, 3.273, 8.253], [0.095, 1.511, 8.085], [9.678, 6.516, 10.52], [6.973, 4.921, 11.576], [1.586, 5.592, 10.887], [2.376, 4.433, 13.141], [6.562, 4.777, 5.728], [5.335, 9.426, 12.247], [10.072, 8.279, 12.49], [8.414, 10.242, 9.134], [9.449, 0.382, 7.988], [4.343, 6.039, 6.053], [8.344, 2.953, 5.25], [6.882, 1.959, 10.418], [5.636, 2.762, 9.755], [5.172, 6.793, 12.01], [0.892, 5.282, 6.924], [4.426, 1.811, 6.011], [4.299, 2.592, 7.434], [5.72, 2.302, 5.163], [7.417, 1.866, 22.472], [0.531, 2.809, 18.636], [2.164, 0.723, 22.892], [0.539, 8.394, 18.718], [3.916, 1.873, 22.472], [0.832, 1.761, 16.905], [7.495, 2.737, 18.902], [2.161, 5.976, 22.9], [0.414, 3.126, 20.893], [9.164, 8.416, 22.841], [5.715, 1.728, 19.053], [3.991, 9.649, 17.143], [3.859, 3.016, 18.739], [5.669, 0.723, 22.895], [2.121, 4.26, 19.222], [0.49, 4.343, 17.231], [2.269, 9.606, 19.186], [7.311, 8.427, 18.706], [2.221, 1.725, 19.004], [0.411, 5.652, 21.085], [3.912, 7.126, 22.469], [3.603, 8.36, 15.411], [9.164, 9.784, 21.363], [9.188, 5.356, 17.319], [2.208, 0.404, 17.36], [5.769, 4.256, 19.168], [5.605, 5.772, 17.802], [9.156, 9.095, 19.194], [9.162, 5.974, 22.902], [0.413, 1.869, 22.472], [5.665, 9.788, 21.366], [7.188, 9.781, 17.193], [5.664, 5.979, 22.899], [0.651, 9.587, 17.198], [7.621, 6.669, 17.663], [2.3, 7.096, 18.761], [7.416, 0.401, 21.074], [5.663, 3.165, 22.846], [9.165, 3.161, 22.855], [2.163, 9.79, 21.363], [2.161, 8.418, 22.835], [0.413, 8.378, 20.882], [7.414, 7.124, 22.472], [0.413, 0.405, 21.077], [9.164, 4.534, 21.38], [7.423, 3.124, 20.893], [5.66, 8.419, 22.841], [2.46, 6.709, 15.694], [3.915, 8.378, 20.883], [8.893, 4.4, 19.035], [2.033, 5.675, 17.386], [8.559, 4.005, 15.912], [4.509, 7.26, 17.034], [5.589, 0.487, 17.499], [2.361, 9.923, 15.142], [7.419, 8.373, 20.885], [3.913, 5.651, 21.086], [9.194, 1.812, 18.736], [3.917, 0.404, 21.079], [5.664, 4.539, 21.377], [2.166, 3.164, 22.847], [6.208, 4.841, 16.157], [0.026, 6.81, 17.569], [5.651, 7.148, 19.277], [0.412, 7.126, 22.469], [9.645, 5.602, 12.996], [3.983, 8.297, 18.79], [9.163, 0.718, 22.893], [5.609, 9.663, 19.19], [7.416, 5.65, 21.085], [2.161, 4.537, 21.376], [3.916, 3.126, 20.89], [5.542, 8.547, 14.685], [7.782, 9.6, 13.191], [1.565, 9.721, 13.079], [6.908, 2.252, 16.828], [8.857, 3.718, 12.215], [9.304, 0.549, 15.843], [4.431, 5.162, 14.015], [8.308, 2.644, 10.491], [3.947, 1.714, 17.127]]}, "structure_after_r2SCAN": {"cell_angstrom": [10.5, 10.5, 28.0], "elements": "O O O O O Si Si O Si Si Si Si O O O O O O Si O O O Si O Si Si O Si Si O O O O O O Si O O O O Si O O O O Si Si Si O O O Si Si Si O O O O O O O Si O O O Si O O Si Si O O Hf Hf O Hf Hf O Hf O O O O O Hf O O O O Hf O O Hf Hf Hf Hf Hf O Hf O O Hf Hf O O O O O O O O Hf O O Hf O Hf O O O O O Hf O O Hf O O O O O Hf O O O O Hf O Hf O O O Hf O O O Dy O Dy Ra Ra O O", "tags": "111000101010110100111100010011000101110011101011010100111101110001110000212121122211121111122121111122212111222222222221211111122122211121121222111111111", "positions_angstrom": [[7.146, 0.64, 9.539], [1.29, 7.912, 9.685], [7.958, 7.474, 11.985], [3.056, 2.138, 5.22], [9.836, 2.84, 7.513], [6.588, 8.017, 8.47], [9.487, 6.954, 12.181], [6.633, 6.939, 7.265], [2.822, 8.25, 9.256], [5.746, 5.693, 6.777], [6.939, 2.126, 13.394], [9.728, 3.36, 5.958], [9.12, 9.892, 10.577], [6.433, 1.844, 11.913], [7.892, 8.933, 8.315], [2.309, 0.788, 11.472], [4.562, 0.267, 6.387], [6.863, 2.815, 7.453], [6.8, 6.54, 11.304], [2.753, 3.115, 10.182], [10.317, 0.333, 12.882], [6.514, 7.206, 9.85], [1.737, 2.535, 6.054], [1.404, 1.349, 7.13], [3.181, 6.99, 6.633], [0.783, 6.371, 9.848], [0.522, 5.616, 8.462], [4.098, 9.515, 7.254], [9.321, 9.79, 12.182], [6.425, 3.441, 14.271], [2.936, 9.624, 8.406], [5.341, 8.984, 8.143], [10.031, 4.957, 6.084], [0.869, 3.222, 11.61], [1.696, 6.51, 6.232], [1.657, 2.001, 10.686], [3.701, 8.389, 10.599], [3.452, 8.347, 13.179], [3.284, 7.019, 8.268], [5.412, 4.876, 8.139], [6.412, 9.838, 13.511], [0.581, 1.544, 9.602], [6.333, 0.838, 14.242], [1.871, 3.975, 6.822], [8.511, 2.417, 13.475], [6.883, 3.196, 5.858], [2.277, 4.179, 11.354], [7.354, 3.88, 15.566], [3.531, 8.483, 6.131], [4.085, 5.122, 17.174], [0.426, 2.668, 5.098], [4.54, 8.33, 11.961], [5.512, 3.273, 8.253], [0.095, 1.511, 8.085], [9.905, 6.345, 10.693], [7.217, 5.044, 11.569], [1.908, 5.625, 10.732], [3.105, 4.23, 12.658], [6.562, 4.777, 5.728], [5.542, 9.603, 12.14], [10.249, 8.398, 12.453], [8.43, 10.245, 9.111], [9.449, 0.382, 7.988], [4.343, 6.039, 6.053], [8.344, 2.953, 5.25], [6.988, 2.047, 10.367], [5.695, 2.806, 9.756], [5.383, 6.94, 12.085], [0.892, 5.282, 6.924], [4.426, 1.811, 6.011], [4.299, 2.592, 7.434], [5.72, 2.302, 5.163], [7.691, 2.425, 22.234], [0.797, 3.304, 18.383], [2.438, 1.281, 22.654], [0.802, 8.914, 18.481], [4.19, 2.432, 22.234], [1.075, 2.237, 16.695], [7.783, 3.244, 18.668], [2.435, 6.535, 22.662], [0.688, 3.685, 20.655], [9.438, 8.975, 22.603], [5.977, 2.253, 18.816], [4.261, 10.129, 16.925], [4.154, 3.516, 18.492], [5.943, 1.281, 22.657], [2.392, 4.786, 19.005], [0.752, 4.847, 17.01], [2.536, 10.153, 18.959], [7.595, 8.935, 18.467], [2.509, 2.26, 18.757], [0.686, 6.21, 20.847], [4.186, 7.685, 22.232], [3.816, 8.778, 15.25], [9.439, 10.342, 21.125], [9.431, 5.837, 17.01], [2.482, 0.91, 17.108], [6.023, 4.792, 18.96], [5.903, 6.279, 17.584], [9.429, 9.63, 18.963], [9.436, 6.533, 22.664], [0.687, 2.428, 22.235], [5.94, 10.346, 21.129], [7.439, 10.234, 16.955], [5.938, 6.537, 22.661], [0.973, 10.04, 16.931], [7.891, 7.186, 17.418], [2.552, 7.637, 18.608], [7.691, 0.96, 20.836], [5.938, 3.723, 22.609], [9.439, 3.72, 22.617], [2.437, 10.349, 21.125], [2.435, 8.976, 22.598], [0.687, 8.936, 20.645], [7.689, 7.682, 22.234], [0.687, 0.963, 20.839], [9.438, 5.092, 21.142], [7.698, 3.683, 20.656], [5.934, 8.977, 22.604], [2.602, 7.167, 15.559], [4.189, 8.937, 20.645], [9.113, 4.927, 18.745], [2.266, 6.185, 17.27], [8.902, 4.315, 15.729], [4.702, 7.697, 16.866], [5.867, 0.978, 17.256], [2.644, 10.371, 14.897], [7.693, 8.932, 20.647], [4.187, 6.209, 20.848], [9.477, 2.319, 18.6], [4.192, 0.963, 20.841], [5.938, 5.097, 21.139], [2.44, 3.722, 22.609], [6.608, 5.214, 16.054], [0.263, 7.284, 17.423], [5.929, 7.663, 19.055], [0.686, 7.684, 22.231], [9.714, 5.783, 13.203], [4.252, 8.812, 18.573], [9.437, 1.276, 22.655], [5.885, 10.188, 18.965], [7.69, 6.209, 20.848], [2.435, 5.096, 21.138], [4.19, 3.685, 20.652], [5.756, 8.842, 14.592], [7.995, 9.785, 13.146], [1.77, 9.93, 12.926], [7.223, 2.62, 16.632], [9.17, 3.928, 11.985], [9.55, 0.95, 15.571], [4.469, 5.41, 14.172], [8.407, 2.747, 10.398], [4.233, 2.215, 16.873]]}, "notes_on_the_results": {"known_limit": "Where our DFT code holds a lanthanide's 4f shell in the core, it uses pslibrary's PAW files with an added f projector. That projector was set by agreement with VASP, so a repeat in VASP isn't wholly independent. "}, "run_times": ["melt and quench of 2 cells with the learned potential PET-MAD, 64 runs (153 atoms): 2,595 to 5,361 s each on 4 vCPUs (AMD EPYC, Intel Xeon).", "r²SCAN relaxation in our DFT code, 128 runs (153 atoms): 208 to 2,687 s each on 16 vCPUs (AMD EPYC, Intel Xeon).", "HSE06 single point in our DFT code, 4 runs (153 atoms): 413 to 945 s each on 16 vCPUs (AMD EPYC, Intel Xeon)."]}